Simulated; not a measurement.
{"formula": "CrTe2", "space_group": "P-3m1", "property": "relaxed structure and ground state", "method": {"name": "LAK", "program": "VASP 6.6.1", "in_general": "The crystal is relaxed with density functional theory in VASP, a plane-wave PAW code, using LAK, a meta-GGA functional, with spin. DFT starts from a learned potential's guess (PET-MAD or PET-OMat) where that lies near the starting structure, and from the starting structure too where the guess goes far. A few collinear magnetic orders are tried wherever a moment survives, and the relaxation keeps the starting symmetry unless such an order lowers it. All this is at 0 K, for perfectly ordered crystals, without zero-point energy, spin–orbit coupling, a Hubbard U or long-range dispersion forces. VASP gives the energies, forces and stresses, and our own optimiser moves the atoms and the cell, with the stress corrected for the finite cutoff.", "caveats": ["The ground state's runs didn't search the filling of the open d or f shell, so a state of lower energy, perhaps with a gap, may have been missed."]}, "values": {"volume_Å3_per_atom": 29.15, "density_g_per_cm3": 5.83, "formation_energy_eV_per_atom": -0.264, "band_gap_eV": 0.0, "magnetic_order": "antiferromagnetic", "net_spin_moment_μB_per_formula_unit": 0.0, "largest_atomic_spin_moment_μB": 3.18}, "structure": {"cell": {"a": 4.01, "c": 6.278}, "sites": [["Cr", "1a", 0, 0, 0], ["Te", "2d", "1/3", "2/3", 0.2392]], "relaxed_in": "LAK", "starting_structure": "a calculated one from the Materials Project", "before_relaxation": {"space_group": "P-3m1", "cell": {"a": 3.863, "c": 6.2}, "sites": [["Cr", "1a", 0, 0, 0], ["Te", "2d", "1/3", "2/3", 0.2479]]}}, "notes_on_the_results": {"notes": ["Relaxed CrTe₂: space group P-3m1, 3 atoms in the primitive cell, 29.15 Å³ per atom, 5.83 g/cm³", "Neighbours: Cr has 6 Te at 2.76 Å [CrTe₆ octahedron, angles 87 to 93°]. Te has 3 Cr at 2.76 Å.", "The strongest bonds, judged by their lengths, form layers, and the shortest contact between those is Te–Te at 4.01 Å.", "Formation energy: −0.264 eV per atom, from antiferromagnetic bcc Cr (space group Im-3m) and trigonal Te (space group P3_121).", "Magnetism: antiferromagnetic, with no net moment. Spins are parallel out to 4.01 Å, and opposed in all of the Cr–Cr pairs at 6.28 Å and in none at 6.95 Å. The spins form alternating (001) layers, 6.3 Å apart. The moments within atomic spheres, whose radii are about 0.4 of each atom's shortest bond and so grow with it, are Cr ±3.18, Te ±0.25 μB.", "This is the lowest state found from seven collinear starts. On the structure to which parallel spins first relaxed, rougher runs with fewer k-points give the states these energies in meV per Cr, by the share of Cr–Cr pairs that are opposed: this order (none at 3.99 Å, all at 6.36 Å and none at 6.91 Å), −11.3; none at 3.99 Å, half at 6.36 Å and none at 6.91 Å, −2.5; parallel, 0; 2/3 at 3.99 Å, all at 6.36 Å and 1/3 at 6.91 Å, +106. With each relaxed and with the full k-points, this state lies 10.8 meV per Cr below parallel spins. The list leaves out further states, from +108 up.", "Band gap (LAK): none, so it is a metal. The density of states at the Fermi level, averaged over about 0.1 eV, is 0.48 per eV per atom."]}, "run_times": {"this_calculation": ["VASP, LAK single point, 8 runs (spin-polarised, light settings): from 47 s (3 atoms, 75 k-points) to 12 min (12 atoms, 128 k-points) on 4 vCPUs (AMD EPYC), summing to 36 min.", "VASP, LAK single point, 2 runs (12 atoms, spin-polarised, light settings): 3.5 min (80 k-points) and 4.2 min (96 k-points) on 16 vCPUs.", "The learned potential PET-OMat, finite-difference Hessian to precondition DFT's relaxation, 5 runs: from 8 s (6 atoms) to 9 s (3 atoms) on 4 vCPUs (AMD EPYC), summing to 44 s.", "VASP, LAK relaxation (3 atoms, 288 k-points, spin-polarised, 6 steps): 9.0 min on 4 vCPUs (AMD EPYC).", "VASP, LAK relaxation, 4 runs (spin-polarised): from 4.5 min (6 atoms, 144 k-points, 5 steps) to 14 min (6 atoms, 882 k-points, 3 steps) on 16 vCPUs, summing to 37 min.", "VASP, LAK single point with band energies (6 atoms, 882 k-points, bands at 122 k-points, spin-polarised): 9.5 min on 16 vCPUs (AMD EPYC).", "Together these used 17 vCPU-hours."]}}